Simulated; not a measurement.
{"series": "A molecule breaks one of a surface atom's bonds (the etchant: HCl; the proton's relay: H₂O; the surface: α-quartz SiO₂(0001) with 9.7 geminal silanols per nm²; the site: 1; the atom's end groups at first: Cl₂; the kind of bond: one to the solid; the earlier steps' gas: HCl)", "what_changes": "the number of earlier steps on that atom", "about": "These values are gathered from the members' own records, and the series may have further members that aren't given here. A pair of members is compared in the methods that have both. The methods disagree on it if two put it in opposite orders, each by more than any stated margin, and it's otherwise too close to tell if one is within that margin. Signs are counted likewise. A percentage is null where the mean size is within the margin. Agreement between methods doesn't show that they're right.", "quantities": [{"quantity": "the barrier from the lowest earlier minimum on the surface to the saddle, in eV", "methods_and_checks": ["Plane-wave PAW DFT on slabs in VASP 6.6.1, with no zero-point terms. A learned potential proposed the structures, r²SCAN+rVV10 converged them, and any other method is a single point on those. Where 17 saddles from the same search were set against experiments, mostly for small molecules on silicon and metals, r²SCAN+rVV10's energy from the gas was off by 0.38 eV on average (70% of their mean size), and too low in 16. Against seven measured activation energies of eliminations from silanes, halodisilanes and germanes in the gas, r²SCAN+rVV10 with zero-point terms was off by 0.18 eV on average (8%), and missed our mark on the changes between like reactions (0.28 eV off, or about 100% of their mean size). On those molecules ωB97M-V (7%) and CCSD(T) (5%) met our marks. The highest step of one atom's removal didn't predict the measured activation energies of eight whole etches of Si and SiO₂, and missed our mark. Three of those, all by halogens or their atoms, had a stage for which no path to a stable product was found, and the other five were off by 0.8 eV on average (about 80%). These checks, and any counts of repeated searches, are from calculations in our DFT code, another code. The quickest 26 of 28 steps that were searched afresh in both codes had the same sort of outcome, though in one a search found only a part of the path. Their r²SCAN+rVV10 barriers and other energies differed by a mean 0.018 eV (under 2%), and by at most 0.05 eV but for two reaction energies (0.13 and 0.28 eV), whose searches probably found different products. The other 2 weren't compared. RPBE has no dispersion term, so can put a state that dispersion binds, as it does a large adsorbed molecule, far too high. The methods' agreement is therefore also counted without it. A value “on a cluster” is a hybrid's on the slab, corrected to the named method on a cluster that is cut from it, and so isn't independent of that hybrid's."], "members": [{"member": "0, (*O)₂SiCl₂, bond to *O (a back bond)", "note": "Its own record lists a doubt. In its adsorbed complex a proton is shared or has passed to a base.", "r²SCAN+rVV10": 2.08, "CCSD(T) on a cluster": 2.24, "HSE06-D3(BJ)": 2.17, "rev-vdW-DF2": 2.11, "RPBE": 2.77, "ωB97M-V on a cluster": 2.14}, {"member": "1, (*O)SiCl₃, bond to *O (a back bond)", "note": "Its own record lists a doubt. In its adsorbed complex a proton is shared or has passed to a base.", "r²SCAN+rVV10": 1.4, "CCSD(T) on a cluster": 1.45, "HSE06-D3(BJ)": 1.49, "rev-vdW-DF2": 1.35, "RPBE": 1.52, "ωB97M-V on a cluster": 1.44}], "agreement": {"margin": 0.03, "all methods but CCSD(T) on a cluster and RPBE and ωB97M-V on a cluster": {"on_each_member's_sign": {"agree": 2, "disagree": 0}, "on_each_pair's_order": {"agree": 1, "disagree": 0}}, "all methods": {"on_each_member's_sign": {"agree": 2, "disagree": 0}, "on_each_pair's_order": {"agree": 1, "disagree": 0}}, "HSE06-D3(BJ) against r²SCAN+rVV10": {"on_each_member's_sign": {"agree": 2, "disagree": 0}, "on_each_pair's_order": {"agree": 1, "disagree": 0}, "mean_difference": 0.09, "mean_absolute_difference_as_percent_of_the_mean_size": 5.2, "mean_absolute_difference_in_changes_between_members_as_percent_of_their_mean_size": 0.0}, "rev-vdW-DF2 against r²SCAN+rVV10": {"on_each_member's_sign": {"agree": 2, "disagree": 0}, "on_each_pair's_order": {"agree": 1, "disagree": 0}, "mean_difference": -0.01, "mean_absolute_difference_as_percent_of_the_mean_size": 2.3, "mean_absolute_difference_in_changes_between_members_as_percent_of_their_mean_size": 11.8}, "CCSD(T) on a cluster against r²SCAN+rVV10": {"on_each_member's_sign": {"agree": 2, "disagree": 0}, "on_each_pair's_order": {"agree": 1, "disagree": 0}, "mean_difference": 0.105, "mean_absolute_difference_as_percent_of_the_mean_size": 6.0, "mean_absolute_difference_in_changes_between_members_as_percent_of_their_mean_size": 16.2}, "RPBE against r²SCAN+rVV10": {"on_each_member's_sign": {"agree": 2, "disagree": 0}, "on_each_pair's_order": {"agree": 1, "disagree": 0}, "mean_difference": 0.405, "mean_absolute_difference_as_percent_of_the_mean_size": 23.3, "mean_absolute_difference_in_changes_between_members_as_percent_of_their_mean_size": 83.8}, "ωB97M-V on a cluster against r²SCAN+rVV10": {"on_each_member's_sign": {"agree": 2, "disagree": 0}, "on_each_pair's_order": {"agree": 1, "disagree": 0}, "mean_difference": 0.05, "mean_absolute_difference_as_percent_of_the_mean_size": 2.9, "mean_absolute_difference_in_changes_between_members_as_percent_of_their_mean_size": 2.9}}}, {"quantity": "the largest rise on the whole way from the reactants to the products, any desorption included, in eV", "methods_and_checks": ["Plane-wave PAW DFT on slabs in VASP 6.6.1, with no zero-point terms. A learned potential proposed the structures, r²SCAN+rVV10 converged them, and any other method is a single point on those. Where 17 saddles from the same search were set against experiments, mostly for small molecules on silicon and metals, r²SCAN+rVV10's energy from the gas was off by 0.38 eV on average (70% of their mean size), and too low in 16. Against seven measured activation energies of eliminations from silanes, halodisilanes and germanes in the gas, r²SCAN+rVV10 with zero-point terms was off by 0.18 eV on average (8%), and missed our mark on the changes between like reactions (0.28 eV off, or about 100% of their mean size). On those molecules ωB97M-V (7%) and CCSD(T) (5%) met our marks. The highest step of one atom's removal didn't predict the measured activation energies of eight whole etches of Si and SiO₂, and missed our mark. Three of those, all by halogens or their atoms, had a stage for which no path to a stable product was found, and the other five were off by 0.8 eV on average (about 80%). These checks, and any counts of repeated searches, are from calculations in our DFT code, another code. The quickest 26 of 28 steps that were searched afresh in both codes had the same sort of outcome, though in one a search found only a part of the path. Their r²SCAN+rVV10 barriers and other energies differed by a mean 0.018 eV (under 2%), and by at most 0.05 eV but for two reaction energies (0.13 and 0.28 eV), whose searches probably found different products. The other 2 weren't compared. RPBE has no dispersion term, so can put a state that dispersion binds, as it does a large adsorbed molecule, far too high. The methods' agreement is therefore also counted without it. A value “on a cluster” is a hybrid's on the slab, corrected to the named method on a cluster that is cut from it, and so isn't independent of that hybrid's."], "members": [{"member": "0, (*O)₂SiCl₂, bond to *O (a back bond)", "note": "Its own record lists a doubt. In its adsorbed complex a proton is shared or has passed to a base.", "r²SCAN+rVV10": 2.08, "CCSD(T) on a cluster": 2.24, "HSE06-D3(BJ)": 2.17, "rev-vdW-DF2": 2.11, "RPBE": 2.77, "ωB97M-V on a cluster": 2.14}, {"member": "1, (*O)SiCl₃, bond to *O (a back bond)", "note": "Its own record lists a doubt. In its adsorbed complex a proton is shared or has passed to a base. It includes the relay's own desorption.", "r²SCAN+rVV10": 1.52, "CCSD(T) on a cluster": 1.5, "HSE06-D3(BJ)": 1.49, "rev-vdW-DF2": 1.36, "RPBE": 1.52, "ωB97M-V on a cluster": 1.5}], "agreement": {"margin": 0.03, "all methods but CCSD(T) on a cluster and RPBE and ωB97M-V on a cluster": {"on_each_member's_sign": {"agree": 2, "disagree": 0}, "on_each_pair's_order": {"agree": 1, "disagree": 0}}, "all methods": {"on_each_member's_sign": {"agree": 2, "disagree": 0}, "on_each_pair's_order": {"agree": 1, "disagree": 0}}, "HSE06-D3(BJ) against r²SCAN+rVV10": {"on_each_member's_sign": {"agree": 2, "disagree": 0}, "on_each_pair's_order": {"agree": 1, "disagree": 0}, "mean_difference": 0.03, "mean_absolute_difference_as_percent_of_the_mean_size": 3.3, "mean_absolute_difference_in_changes_between_members_as_percent_of_their_mean_size": 21.4}, "rev-vdW-DF2 against r²SCAN+rVV10": {"on_each_member's_sign": {"agree": 2, "disagree": 0}, "on_each_pair's_order": {"agree": 1, "disagree": 0}, "mean_difference": -0.065, "mean_absolute_difference_as_percent_of_the_mean_size": 5.3, "mean_absolute_difference_in_changes_between_members_as_percent_of_their_mean_size": 33.9}, "CCSD(T) on a cluster against r²SCAN+rVV10": {"on_each_member's_sign": {"agree": 2, "disagree": 0}, "on_each_pair's_order": {"agree": 1, "disagree": 0}, "mean_difference": 0.07, "mean_absolute_difference_as_percent_of_the_mean_size": 5.0, "mean_absolute_difference_in_changes_between_members_as_percent_of_their_mean_size": 32.1}, "RPBE against r²SCAN+rVV10": {"on_each_member's_sign": {"agree": 2, "disagree": 0}, "on_each_pair's_order": {"agree": 1, "disagree": 0}, "mean_difference": 0.345, "mean_absolute_difference_as_percent_of_the_mean_size": 19.2, "mean_absolute_difference_in_changes_between_members_as_percent_of_their_mean_size": 123.2}, "ωB97M-V on a cluster against r²SCAN+rVV10": {"on_each_member's_sign": {"agree": 2, "disagree": 0}, "on_each_pair's_order": {"agree": 1, "disagree": 0}, "mean_difference": 0.02, "mean_absolute_difference_as_percent_of_the_mean_size": 2.2, "mean_absolute_difference_in_changes_between_members_as_percent_of_their_mean_size": 14.3}}}, {"quantity": "the saddle's energy from the gas, in eV", "methods_and_checks": ["Plane-wave PAW DFT on slabs in VASP 6.6.1, with no zero-point terms. A learned potential proposed the structures, r²SCAN+rVV10 converged them, and any other method is a single point on those. Where 17 saddles from the same search were set against experiments, mostly for small molecules on silicon and metals, r²SCAN+rVV10's energy from the gas was off by 0.38 eV on average (70% of their mean size), and too low in 16. Against seven measured activation energies of eliminations from silanes, halodisilanes and germanes in the gas, r²SCAN+rVV10 with zero-point terms was off by 0.18 eV on average (8%), and missed our mark on the changes between like reactions (0.28 eV off, or about 100% of their mean size). On those molecules ωB97M-V (7%) and CCSD(T) (5%) met our marks. The highest step of one atom's removal didn't predict the measured activation energies of eight whole etches of Si and SiO₂, and missed our mark. Three of those, all by halogens or their atoms, had a stage for which no path to a stable product was found, and the other five were off by 0.8 eV on average (about 80%). These checks, and any counts of repeated searches, are from calculations in our DFT code, another code. The quickest 26 of 28 steps that were searched afresh in both codes had the same sort of outcome, though in one a search found only a part of the path. Their r²SCAN+rVV10 barriers and other energies differed by a mean 0.018 eV (under 2%), and by at most 0.05 eV but for two reaction energies (0.13 and 0.28 eV), whose searches probably found different products. The other 2 weren't compared. RPBE has no dispersion term, so can put a state that dispersion binds, as it does a large adsorbed molecule, far too high. The methods' agreement is therefore also counted without it. A value “on a cluster” is a hybrid's on the slab, corrected to the named method on a cluster that is cut from it, and so isn't independent of that hybrid's."], "members": [{"member": "0, (*O)₂SiCl₂, bond to *O (a back bond)", "note": "Its own record lists a doubt. In its adsorbed complex a proton is shared or has passed to a base.", "r²SCAN+rVV10": 1.04, "CCSD(T) on a cluster": 1.48, "HSE06-D3(BJ)": 1.23, "rev-vdW-DF2": 1.16, "RPBE": 2.42, "ωB97M-V on a cluster": 1.3}, {"member": "1, (*O)SiCl₃, bond to *O (a back bond)", "note": "Its own record lists a doubt. In its adsorbed complex a proton is shared or has passed to a base.", "r²SCAN+rVV10": 0.23, "CCSD(T) on a cluster": 0.57, "HSE06-D3(BJ)": 0.38, "rev-vdW-DF2": 0.24, "RPBE": 1.18, "ωB97M-V on a cluster": 0.44}], "agreement": {"margin": 0.03, "all methods but CCSD(T) on a cluster and RPBE and ωB97M-V on a cluster": {"on_each_member's_sign": {"agree": 2, "disagree": 0}, "on_each_pair's_order": {"agree": 1, "disagree": 0}}, "all methods": {"on_each_member's_sign": {"agree": 2, "disagree": 0}, "on_each_pair's_order": {"agree": 1, "disagree": 0}}, "HSE06-D3(BJ) against r²SCAN+rVV10": {"on_each_member's_sign": {"agree": 2, "disagree": 0}, "on_each_pair's_order": {"agree": 1, "disagree": 0}, "mean_difference": 0.17, "mean_absolute_difference_as_percent_of_the_mean_size": 26.8, "mean_absolute_difference_in_changes_between_members_as_percent_of_their_mean_size": 4.9}, "rev-vdW-DF2 against r²SCAN+rVV10": {"on_each_member's_sign": {"agree": 2, "disagree": 0}, "on_each_pair's_order": {"agree": 1, "disagree": 0}, "mean_difference": 0.065, "mean_absolute_difference_as_percent_of_the_mean_size": 10.2, "mean_absolute_difference_in_changes_between_members_as_percent_of_their_mean_size": 13.6}, "CCSD(T) on a cluster against r²SCAN+rVV10": {"on_each_member's_sign": {"agree": 2, "disagree": 0}, "on_each_pair's_order": {"agree": 1, "disagree": 0}, "mean_difference": 0.39, "mean_absolute_difference_as_percent_of_the_mean_size": 61.4, "mean_absolute_difference_in_changes_between_members_as_percent_of_their_mean_size": 12.3}, "RPBE against r²SCAN+rVV10": {"on_each_member's_sign": {"agree": 2, "disagree": 0}, "on_each_pair's_order": {"agree": 1, "disagree": 0}, "mean_difference": 1.17, "mean_absolute_difference_as_percent_of_the_mean_size": 183.5, "mean_absolute_difference_in_changes_between_members_as_percent_of_their_mean_size": 53.1}, "ωB97M-V on a cluster against r²SCAN+rVV10": {"on_each_member's_sign": {"agree": 2, "disagree": 0}, "on_each_pair's_order": {"agree": 1, "disagree": 0}, "mean_difference": 0.235, "mean_absolute_difference_as_percent_of_the_mean_size": 37.0, "mean_absolute_difference_in_changes_between_members_as_percent_of_their_mean_size": 6.2}}}, {"quantity": "the adsorption energy, in eV", "methods_and_checks": ["Plane-wave PAW DFT on slabs in VASP 6.6.1, with no zero-point terms. A learned potential proposed the structures, r²SCAN+rVV10 converged them, and any other method is a single point on those. Where 17 saddles from the same search were set against experiments, mostly for small molecules on silicon and metals, r²SCAN+rVV10's energy from the gas was off by 0.38 eV on average (70% of their mean size), and too low in 16. Against seven measured activation energies of eliminations from silanes, halodisilanes and germanes in the gas, r²SCAN+rVV10 with zero-point terms was off by 0.18 eV on average (8%), and missed our mark on the changes between like reactions (0.28 eV off, or about 100% of their mean size). On those molecules ωB97M-V (7%) and CCSD(T) (5%) met our marks. The highest step of one atom's removal didn't predict the measured activation energies of eight whole etches of Si and SiO₂, and missed our mark. Three of those, all by halogens or their atoms, had a stage for which no path to a stable product was found, and the other five were off by 0.8 eV on average (about 80%). These checks, and any counts of repeated searches, are from calculations in our DFT code, another code. The quickest 26 of 28 steps that were searched afresh in both codes had the same sort of outcome, though in one a search found only a part of the path. Their r²SCAN+rVV10 barriers and other energies differed by a mean 0.018 eV (under 2%), and by at most 0.05 eV but for two reaction energies (0.13 and 0.28 eV), whose searches probably found different products. The other 2 weren't compared. RPBE has no dispersion term, so can put a state that dispersion binds, as it does a large adsorbed molecule, far too high. The methods' agreement is therefore also counted without it. A value “on a cluster” is a hybrid's on the slab, corrected to the named method on a cluster that is cut from it, and so isn't independent of that hybrid's."], "members": [{"member": "0, (*O)₂SiCl₂, bond to *O (a back bond)", "note": "Its own record lists a doubt. In its adsorbed complex a proton is shared or has passed to a base.", "r²SCAN+rVV10": -1.05, "CCSD(T) on a cluster": -0.75, "HSE06-D3(BJ)": -0.95, "rev-vdW-DF2": -0.95, "RPBE": -0.35, "ωB97M-V on a cluster": -0.83}, {"member": "1, (*O)SiCl₃, bond to *O (a back bond)", "note": "Its own record lists a doubt. In its adsorbed complex a proton is shared or has passed to a base.", "r²SCAN+rVV10": -1.18, "CCSD(T) on a cluster": -0.88, "HSE06-D3(BJ)": -1.1, "rev-vdW-DF2": -1.1, "RPBE": -0.34, "ωB97M-V on a cluster": -1.0}], "agreement": {"margin": 0.03, "all methods but CCSD(T) on a cluster and RPBE and ωB97M-V on a cluster": {"on_each_member's_sign": {"agree": 2, "disagree": 0}, "on_each_pair's_order": {"agree": 1, "disagree": 0}}, "all methods": {"on_each_member's_sign": {"agree": 2, "disagree": 0}, "on_each_pair's_order": {"agree": 0, "disagree": 0, "too_close_to_tell": 1}}, "HSE06-D3(BJ) against r²SCAN+rVV10": {"on_each_member's_sign": {"agree": 2, "disagree": 0}, "on_each_pair's_order": {"agree": 1, "disagree": 0}, "mean_difference": 0.09, "mean_absolute_difference_as_percent_of_the_mean_size": 8.1, "mean_absolute_difference_in_changes_between_members_as_percent_of_their_mean_size": 15.4}, "rev-vdW-DF2 against r²SCAN+rVV10": {"on_each_member's_sign": {"agree": 2, "disagree": 0}, "on_each_pair's_order": {"agree": 1, "disagree": 0}, "mean_difference": 0.09, "mean_absolute_difference_as_percent_of_the_mean_size": 8.1, "mean_absolute_difference_in_changes_between_members_as_percent_of_their_mean_size": 15.4}, "CCSD(T) on a cluster against r²SCAN+rVV10": {"on_each_member's_sign": {"agree": 2, "disagree": 0}, "on_each_pair's_order": {"agree": 1, "disagree": 0}, "mean_difference": 0.3, "mean_absolute_difference_as_percent_of_the_mean_size": 26.9, "mean_absolute_difference_in_changes_between_members_as_percent_of_their_mean_size": 0.0}, "RPBE against r²SCAN+rVV10": {"on_each_member's_sign": {"agree": 2, "disagree": 0}, "on_each_pair's_order": {"agree": 0, "disagree": 0, "too_close_to_tell": 1}, "mean_difference": 0.77, "mean_absolute_difference_as_percent_of_the_mean_size": 69.1, "mean_absolute_difference_in_changes_between_members_as_percent_of_their_mean_size": 107.7}, "ωB97M-V on a cluster against r²SCAN+rVV10": {"on_each_member's_sign": {"agree": 2, "disagree": 0}, "on_each_pair's_order": {"agree": 1, "disagree": 0}, "mean_difference": 0.2, "mean_absolute_difference_as_percent_of_the_mean_size": 17.9, "mean_absolute_difference_in_changes_between_members_as_percent_of_their_mean_size": 30.8}}}, {"quantity": "the reaction energy, in eV", "methods_and_checks": ["Plane-wave PAW DFT on slabs in VASP 6.6.1, with no zero-point terms. A learned potential proposed the structures, r²SCAN+rVV10 converged them, and any other method is a single point on those. Where 17 saddles from the same search were set against experiments, mostly for small molecules on silicon and metals, r²SCAN+rVV10's energy from the gas was off by 0.38 eV on average (70% of their mean size), and too low in 16. Against seven measured activation energies of eliminations from silanes, halodisilanes and germanes in the gas, r²SCAN+rVV10 with zero-point terms was off by 0.18 eV on average (8%), and missed our mark on the changes between like reactions (0.28 eV off, or about 100% of their mean size). On those molecules ωB97M-V (7%) and CCSD(T) (5%) met our marks. The highest step of one atom's removal didn't predict the measured activation energies of eight whole etches of Si and SiO₂, and missed our mark. Three of those, all by halogens or their atoms, had a stage for which no path to a stable product was found, and the other five were off by 0.8 eV on average (about 80%). These checks, and any counts of repeated searches, are from calculations in our DFT code, another code. The quickest 26 of 28 steps that were searched afresh in both codes had the same sort of outcome, though in one a search found only a part of the path. Their r²SCAN+rVV10 barriers and other energies differed by a mean 0.018 eV (under 2%), and by at most 0.05 eV but for two reaction energies (0.13 and 0.28 eV), whose searches probably found different products. The other 2 weren't compared. RPBE has no dispersion term, so can put a state that dispersion binds, as it does a large adsorbed molecule, far too high. The methods' agreement is therefore also counted without it. A value “on a cluster” is a hybrid's on the slab, corrected to the named method on a cluster that is cut from it, and so isn't independent of that hybrid's."], "members": [{"member": "0, (*O)₂SiCl₂, bond to *O (a back bond)", "note": "Its own record lists a doubt. In its adsorbed complex a proton is shared or has passed to a base.", "r²SCAN+rVV10": 0.15, "CCSD(T) on a cluster": 0.36, "HSE06-D3(BJ)": 0.23, "rev-vdW-DF2": 0.21, "RPBE": 0.59, "ωB97M-V on a cluster": 0.27}, {"member": "1, (*O)SiCl₃, bond to *O (a back bond)", "note": "Its own record lists a doubt. In its adsorbed complex a proton is shared or has passed to a base.", "r²SCAN+rVV10": 0.09, "CCSD(T) on a cluster": 0.17, "HSE06-D3(BJ)": 0.07, "rev-vdW-DF2": -0.08, "RPBE": -1.29, "ωB97M-V on a cluster": 0.12}], "agreement": {"margin": 0.03, "all methods but CCSD(T) on a cluster and RPBE and ωB97M-V on a cluster": {"on_each_member's_sign": {"agree": 1, "disagree": 1}, "on_each_pair's_order": {"agree": 1, "disagree": 0}}, "all methods": {"on_each_member's_sign": {"agree": 1, "disagree": 1}, "on_each_pair's_order": {"agree": 1, "disagree": 0}}, "HSE06-D3(BJ) against r²SCAN+rVV10": {"on_each_member's_sign": {"agree": 2, "disagree": 0}, "on_each_pair's_order": {"agree": 1, "disagree": 0}, "mean_difference": 0.03, "mean_absolute_difference_as_percent_of_the_mean_size": 41.7, "mean_absolute_difference_in_changes_between_members_as_percent_of_their_mean_size": 166.7}, "rev-vdW-DF2 against r²SCAN+rVV10": {"on_each_member's_sign": {"agree": 1, "disagree": 1}, "on_each_pair's_order": {"agree": 1, "disagree": 0}, "mean_difference": -0.055, "mean_absolute_difference_as_percent_of_the_mean_size": 95.8, "mean_absolute_difference_in_changes_between_members_as_percent_of_their_mean_size": 383.3}, "CCSD(T) on a cluster against r²SCAN+rVV10": {"on_each_member's_sign": {"agree": 2, "disagree": 0}, "on_each_pair's_order": {"agree": 1, "disagree": 0}, "mean_difference": 0.145, "mean_absolute_difference_as_percent_of_the_mean_size": 120.8, "mean_absolute_difference_in_changes_between_members_as_percent_of_their_mean_size": 216.7}, "RPBE against r²SCAN+rVV10": {"on_each_member's_sign": {"agree": 1, "disagree": 1}, "on_each_pair's_order": {"agree": 1, "disagree": 0}, "mean_difference": -0.47, "mean_absolute_difference_as_percent_of_the_mean_size": 758.3, "mean_absolute_difference_in_changes_between_members_as_percent_of_their_mean_size": 3033.3}, "ωB97M-V on a cluster against r²SCAN+rVV10": {"on_each_member's_sign": {"agree": 2, "disagree": 0}, "on_each_pair's_order": {"agree": 1, "disagree": 0}, "mean_difference": 0.075, "mean_absolute_difference_as_percent_of_the_mean_size": 62.5, "mean_absolute_difference_in_changes_between_members_as_percent_of_their_mean_size": 150.0}}}]}